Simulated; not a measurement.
{"material": "amorphous Al₃O₃N", "defect": "interstitial Ag", "method": "These results are calculated by density functional theory, in the hybrid HSE06 unless a key names another functional. The film is modelled by 6 periodic cells, with no surface, which were chosen from 12 for a low energy and a wide gap. First the learned potential PET-MAD-S 1.6 quenched them from the melt at about 60 K/ps, with springs to keep hot anions from pairing. r²SCAN then aged each by keeping whichever of over 100 local disturbances lowered it, and r²SCAN+rVV10 relaxed it to zero stress. Plain r²SCAN then relaxed its atoms once more. Each site is a random hollow of a cell. The film only relaxes about the defect, and isn't melted or annealed with it, so an impurity that was there during growth may be bonded otherwise. The search can move the defect by a bond or more, and to another place at each charge. Our plane-wave PAW DFT code relaxed each charge at fixed volume and spin, first in r²SCAN (500 eV) from distorted starts and from the neighbouring charges' structures, and then in HSE06 (450 eV) from the best of those, and at some sites also from the bond that two holes make in the cell with nothing added, at the k-point (¼, ¼, ¼), with Γ too for the band edges. Spin–orbit coupling and zero-point motion are left out. Charged cells have Kumagai and Oba's correction, and vertical levels that of Gake et al., both in our own code, with the film's dielectric constants from perturbation theory in r²SCAN, at Γ in one to three of its cells. A carrier that is trapped away from the defect gets a point charge of its own, even in a neutral cell. Where such a neutral has one pair and no spin, the defect's point charge is shifted by the dipole of the ions' moves. With a distant carrier the correction is rough, and can be off by more than the error stated below.", "known_error": "In our tests, mostly on vacancies, H and main-group guests in oxides and nitrides, a site's thermodynamic level in HSE06 moved by 0.05 eV in VASP at the same structures (root mean square), by 0.2 in a cell four times as large, and by 0.2 with 60% more starts, which moved a mean of six sites by 0.1. Most hardly moved, and a few by 1 eV or more. Those starts moved HSE06's vertical levels by 0.4 eV, and formation energies in both HSE06 and r²SCAN by 0.2, apart from two sites in Si₃N₄. Where we compared them, HSE06's gaps of such cells lay from about 1.5 eV under measured ones (SiO₂ and AlN) to about 1 over (Nb₂O₅), so whether a level near an edge is in a real film's gap isn't settled.", "check_against_measurements": "We found no measured level of an identified defect in an amorphous nitride. In HSE06, eleven vertical levels in amorphous oxides were 0.9 eV from measured absorption, photoemission and detrapping energies (root mean square), which misses our bar of 0.6, though an absorption also has the attraction that these leave out. The error in a change was 1.2 eV, against 2.1 for predicting none. HSE06's thermodynamic levels in two silicate glasses failed against redox potentials in melts: under 80% of pairs were in order, and changes were worse than predicting none. A melt compensates each charge and these cells don't, and the errors follow the defect's charge, by about 1 eV for each unit.", "definitions": "A level is the Fermi level at which two relaxed charges are equal in energy, whatever barrier lies between them. A vertical level keeps the atoms of its first charge, and has no attraction between electron and hole. Each method's edges are its own highest filled and lowest empty levels of the same cell with nothing added. They can be tail states, and they and the film's own traps can lie on the miscoordinated atoms that a fast quench leaves. U is the level at which a charge gains an electron less that at which it loses one. It is given only at sites where every carrier is on or beside the defect, and the spin on the Ag changes in both steps with no bond between anions made or broken, so its mean needn't be the difference of the mean levels. A carrier counts as spread if under about half of it lies in a sphere of 15 atoms' volume. So small a cell can't hold a shallow, hydrogen-like state. A state with no unpaired electron is spin-restricted. Each method has its own state of each charge, which is the lowest that it found before any correction, except that one with a spread carrier has to be 0.7 eV lower to count, and one with a carrier trapped elsewhere 0.5 eV. Charges that weren't tried can be lower, as the film itself can trap further carriers. A bond is any contact within 0.45 Å of the covalent radii's sum that no third atom bridges at over 80°. But two cations, or two anions, that have two N or O neighbours in common count as bonded only if they share a filled orbital near the gap. Formation energies have the Fermi level at the method's own valence edge, and exchange atoms with fcc Ag. They leave out what the glass itself gained, where undoing the defect shows a gain. If the Ag held all the change, its formal valence would be the charge. An atom's spin or share is that in its Voronoi cell. Where a state lists contacts between the film's cations, two that have an N or O neighbour in common appear only if they share a filled orbital near the gap. A real bond can be missing from that list.", "charges_tried": ["+3", "+2", "+1", "0", "−1"], "site": "5 of 6", "place_angstrom": [7.08, 7.84, 0.95], "the_host_cells_atoms_by_number_of_bonds_in_r2scan": {"Al": {"4": 36, "5": 11, "6": 1}, "N": {"3": 1, "4": 15}, "O": {"2": 4, "3": 42, "4": 2}}, "structure_before_relaxing_made_from_the_r2scan_host": {"lattice_angstrom": [[10.747, 0.063, -0.013], [0.063, 10.607, -0.083], [-0.013, -0.084, 10.771]], "positions_angstrom": {"Al1": [4.97, 9.15, 8.51], "Al2": [7.06, 2.81, 0.68], "Al3": [4.66, 8.44, 1.82], "Al4": [0.0, 4.82, 3.97], "Al5": [1.04, 0.52, 3.96], "Al6": [10.38, 3.43, 6.96], "Al7": [1.44, 8.41, 1.84], "Al8": [4.09, 1.99, 5.47], "Al9": [0.85, 1.63, 9.69], "Al10": [5.42, 4.84, 6.06], "Al11": [10.29, 10.41, 0.1], "Al12": [6.52, 3.32, 3.67], "Al13": [8.09, 8.86, 5.52], "Al14": [4.03, 7.39, 6.82], "Al15": [5.73, 10.06, 4.16], "Al16": [8.5, 2.11, 8.92], "Al17": [7.48, 10.3, 1.66], "Al18": [2.21, 3.86, 5.64], "Al19": [1.38, 2.98, 1.75], "Al20": [2.85, 3.93, 10.62], "Al21": [6.45, 6.98, 9.17], "Al22": [5.55, 5.58, 1.44], "Al23": [3.93, 1.57, 8.52], "Al24": [3.11, 9.58, 5.5], "Al25": [1.36, 7.62, 8.22], "Al26": [2.93, 4.55, 7.99], "Al27": [8.13, 5.8, 4.82], "Al28": [8.09, 5.38, 10.43], "Al29": [6.74, 0.98, 6.61], "Al30": [8.04, 4.92, 7.69], "Al31": [2.77, 5.56, 2.85], "Al32": [5.24, 0.34, 0.28], "Al33": [8.39, 7.1, 2.32], "Al34": [9.85, 7.68, 10.35], "Al35": [8.19, 9.63, 8.49], "Al36": [1.31, 1.1, 6.67], "Al37": [2.24, 10.04, 9.14], "Al38": [3.59, 6.93, 9.96], "Al39": [9.07, 2.25, 4.69], "Al40": [5.78, 6.73, 4.04], "Al41": [5.72, 4.04, 9.25], "Al42": [9.47, 7.08, 7.56], "Al43": [1.74, 6.68, 5.58], "Al44": [10.71, 9.27, 6.23], "Al45": [2.51, 0.35, 1.35], "Al46": [9.08, 4.17, 2.27], "Al47": [4.35, 2.81, 2.24], "Al48": [9.7, 10.02, 3.06], "N49": [9.24, 5.75, 3.33], "N50": [5.91, 3.66, 1.81], "N51": [2.95, 3.99, 1.75], "N52": [4.0, 3.32, 9.25], "N53": [6.61, 4.83, 4.68], "N54": [4.24, -0.02, 9.52], "N55": [9.12, 3.63, 8.21], "N56": [8.16, 6.39, 8.83], "N57": [1.42, 10.25, 5.49], "N58": [4.75, 7.25, 8.58], "N59": [3.85, 3.96, 6.37], "N60": [9.0, 8.8, 7.11], "N61": [6.22, 5.45, 10.39], "N62": [1.72, 5.2, 4.48], "N63": [1.32, 0.25, -0.03], "N64": [2.1, 1.23, 8.31], "O65": [7.52, 2.08, 5.53], "O66": [9.13, 9.28, 9.92], "O67": [1.01, 9.34, 7.9], "O68": [10.09, 1.07, 3.94], "O69": [2.93, 7.86, 5.21], "O70": [4.04, 9.2, 6.99], "O71": [0.74, 9.66, 2.88], "O72": [10.42, 1.7, 6.7], "O73": [3.06, 9.29, 1.68], "O74": [5.86, 9.45, 1.0], "O75": [5.13, 6.57, 5.79], "O76": [7.7, 0.71, 8.09], "O77": [1.78, 1.45, 2.58], "O78": [8.43, 8.83, 2.4], "O79": [6.71, 9.99, 5.69], "O80": [4.35, 7.02, 0.79], "O81": [6.93, 2.8, 9.66], "O82": [8.91, 5.81, 6.4], "O83": [6.84, 1.05, 0.6], "O84": [5.02, 1.48, 6.99], "O85": [0.05, 3.76, 2.51], "O86": [1.3, 4.02, 7.21], "O87": [2.51, 6.42, 7.27], "O88": [9.2, 0.27, 1.57], "O89": [2.66, 5.43, 9.67], "O90": [10.09, 3.72, 5.17], "O91": [0.35, 7.38, 6.38], "O92": [10.68, 6.99, 8.93], "O93": [6.71, 6.59, 2.32], "O94": [8.23, 2.95, 3.2], "O95": [8.49, 3.98, 0.65], "O96": [4.47, 5.87, 3.07], "O97": [2.22, 2.11, 5.33], "O98": [6.73, 0.32, 3.23], "O99": [5.18, 8.48, 3.53], "O100": [2.46, 8.22, 9.53], "O101": [0.21, 8.56, 0.61], "O102": [9.58, 9.32, 4.72], "O103": [4.84, 2.6, 3.97], "O104": [6.29, 4.57, 7.62], "O105": [1.75, 6.79, 2.25], "O106": [9.85, 1.3, 9.79], "O107": [1.32, 3.09, -0.06], "O108": [6.67, 8.85, 8.88], "O109": [7.43, 7.43, 4.73], "O110": [4.07, 1.28, 1.29], "O111": [8.97, 6.67, 0.65], "O112": [4.11, 0.18, 4.8], "Ag113": [7.08, 7.84, 0.95]}}, "gap_in_hse06_ev": 4.52, "gap_in_r2scan_ev": 3.7, "levels": [{"charges": "+3/+2", "above_valence_edge_in_hse06_ev": null, "below_conduction_edge_in_hse06_ev": null, "notes_on_hse06": ["Here there is no value, as our model of point charges can't reliably place the carriers of charge +3."]}, {"charges": "+2/+1", "above_valence_edge_in_hse06_ev": 0.46, "below_conduction_edge_in_hse06_ev": 4.06, "above_valence_edge_in_r2scan_ev": -0.02, "notes_on_hse06": ["Here the spin changes on the atoms beside the Ag, and hardly on the Ag itself."]}, {"charges": "+1/0", "above_valence_edge_in_hse06_ev": 4.04, "below_conduction_edge_in_hse06_ev": 0.48, "above_valence_edge_in_r2scan_ev": 3.39}, {"charges": "0/−1", "above_valence_edge_in_hse06_ev": 3.74, "below_conduction_edge_in_hse06_ev": 0.78, "above_valence_edge_in_r2scan_ev": 3.07}, {"charges": "+3/+1", "above_valence_edge_in_hse06_ev": null, "below_conduction_edge_in_hse06_ev": null, "notes_on_hse06": ["Here there is no value, as our model of point charges can't reliably place the carriers of charge +3."]}, {"charges": "+1/−1", "above_valence_edge_in_hse06_ev": 3.89, "below_conduction_edge_in_hse06_ev": 0.63, "above_valence_edge_in_r2scan_ev": 3.23}], "vertical_levels": [{"from_charge": "+2", "to_charge": "+1", "above_valence_edge_in_hse06_ev": 1.95, "below_conduction_edge_in_hse06_ev": 2.57}, {"from_charge": "0", "to_charge": "+1", "above_valence_edge_in_hse06_ev": 2.59, "below_conduction_edge_in_hse06_ev": 1.93}, {"from_charge": "0", "to_charge": "−1", "above_valence_edge_in_hse06_ev": 4.8, "below_conduction_edge_in_hse06_ev": -0.28, "notes_on_hse06": ["Here it lies within the conduction band."]}, {"from_charge": "−1", "to_charge": "0", "above_valence_edge_in_hse06_ev": 2.53, "below_conduction_edge_in_hse06_ev": 1.99}], "u_by_charge_in_hse06_ev": {"0": -0.3}, "states_in_hse06": [{"charge": "+3", "unpaired_electrons": 0, "carriers": "some trapped elsewhere in the film", "lowest_of_the_charges_tried_at_fermi_levels": "unknown, as one charge has no reliable energy", "bonds_of_the_added_Ag": "O at 2.21, N at 2.54, O at 2.54, Al at 2.70 Å", "new_bonds_between_anions": ["N50–N61 at 1.59 Å"], "trapped_pairs": [{"what": "two holes, in a new bond", "mainly_on": [{"atom": "N50", "from_the_added_atom_angstrom": 4.5, "bonds": "N at 1.59, Al at 1.86, Al at 1.88, Al at 1.94 Å"}, {"atom": "N61", "from_the_added_atom_angstrom": 3.2, "bonds": "N at 1.59, Al at 1.86, Al at 1.87, Al at 1.97 Å"}]}], "other_minima": [{"uncorrected_energy_over_this_in_hse06_ev": 0.65, "unpaired_electrons": 2}, {"uncorrected_energy_over_this_in_hse06_ev": 1.24, "unpaired_electrons": 2}, {"uncorrected_energy_over_this_in_hse06_ev": 1.44, "unpaired_electrons": 0, "carriers": "on or beside the defect"}], "unpaired_electrons_tried_in_either_method": [0, 2], "starts": {"HSE06": 4, "r²SCAN": 33}, "largest_force_ev_per_angstrom": 0.012, "relaxed_positions_of_atoms_that_moved_over_0.15_angstrom": {"Al2": [7.25, 2.78, 0.83], "Al3": [4.51, 8.53, 1.92], "Al5": [0.99, 0.37, 3.81], "Al6": [10.51, 3.52, 6.96], "Al7": [1.35, 8.39, 1.69], "Al8": [4.19, 1.65, 5.13], "Al10": [5.6, 4.96, 6.24], "Al12": [6.76, 3.08, 4.06], "Al14": [3.99, 7.15, 6.88], "Al15": [5.81, 9.93, 4.13], "Al18": [2.48, 3.99, 5.7], "Al21": [6.45, 7.12, 8.08], "Al22": [5.32, 5.68, 1.62], "Al24": [3.13, 9.39, 5.46], "Al25": [1.34, 7.66, 8.53], "Al26": [2.89, 4.76, 8.1], "Al28": [7.77, 5.42, 10.64], "Al30": [8.13, 4.86, 7.91], "Al34": [9.63, 7.62, 10.26], "Al35": [8.22, 9.69, 8.31], "Al36": [1.45, 1.13, 6.56], "Al39": [9.42, 2.06, 5.07], "Al40": [5.92, 6.66, 4.0], "Al41": [5.69, 3.78, 9.27], "Al42": [9.67, 7.12, 7.31], "Al47": [4.39, 2.91, 2.07], "N50": [5.77, 3.84, 1.19], "N55": [9.28, 3.57, 8.21], "N56": [7.85, 6.34, 9.01], "N59": [3.84, 4.88, 6.5], "N61": [5.9, 4.84, 10.81], "O65": [7.62, 2.08, 5.37], "O66": [8.94, 9.26, 9.85], "O69": [3.08, 7.63, 5.23], "O70": [3.94, 9.08, 6.99], "O71": [0.6, 9.58, 2.76], "O72": [10.53, 1.76, 6.47], "O74": [5.7, 9.56, 1.06], "O75": [5.75, 6.8, 6.37], "O76": [7.79, 0.78, 7.93], "O82": [8.8, 5.8, 6.54], "O84": [5.05, 1.56, 6.74], "O87": [2.27, 6.6, 7.44], "O91": [0.22, 7.34, 6.04], "O92": [10.55, 6.96, 8.85], "O94": [7.87, 2.95, 2.7], "O96": [4.45, 5.83, 3.22], "O97": [2.57, 2.23, 5.49], "O100": [2.48, 8.28, 9.72], "O101": [0.1, 8.5, 0.45], "O102": [9.58, 9.48, 4.69], "O103": [4.99, 2.59, 3.81], "O104": [6.39, 4.4, 7.73], "O108": [6.62, 8.94, 8.27], "O109": [7.58, 7.39, 4.59], "O111": [8.78, 6.75, 0.71], "O112": [4.14, -0.04, 4.66], "Ag113": [6.73, 8.01, -0.13]}}, {"charge": "+2", "unpaired_electrons": 1, "carriers": "on or beside the defect", "lowest_of_the_charges_tried_at_fermi_levels": "unknown, as one charge has no reliable energy", "formation_energy_in_r2scan_ev": 0.75, "correction_included_in_hse06_ev": 1.17, "bonds_of_the_added_Ag": "O at 2.27, O at 2.27, O at 2.51, N at 2.55, Al at 2.60 Å", "atoms_with_most_spin": [{"atom": "N56", "spin": 0.66, "from_the_added_atom_angstrom": 2.6, "bonds": "Al at 1.88, Al at 1.90, Al at 1.91 Å"}], "other_minima": [{"uncorrected_energy_over_this_in_hse06_ev": 0.12, "unpaired_electrons": 1}, {"uncorrected_energy_over_this_in_hse06_ev": 2.43, "unpaired_electrons": 1, "carriers": "some trapped elsewhere in the film"}], "unpaired_electrons_tried_in_either_method": [1], "starts": {"HSE06": 4, "r²SCAN": 27}, "largest_force_ev_per_angstrom": 0.039, "relaxed_positions_of_atoms_that_moved_over_0.15_angstrom": {"Al2": [7.2, 2.78, 0.93], "Al6": [10.44, 3.58, 7.07], "Al12": [6.82, 2.82, 4.15], "Al21": [6.28, 6.25, 8.69], "Al30": [7.83, 4.52, 6.96], "Al35": [8.31, 9.76, 8.42], "Al39": [9.45, 1.99, 5.23], "Al40": [5.68, 6.92, 3.95], "Al41": [5.6, 3.79, 10.03], "N50": [5.59, 3.71, 1.19], "N53": [6.97, 4.41, 5.16], "N55": [8.97, 3.72, 8.09], "O65": [7.68, 1.87, 5.46], "O75": [5.1, 6.51, 5.65], "O76": [7.91, 0.84, 7.97], "O81": [7.0, 2.76, 9.79], "O94": [7.84, 2.97, 2.71], "O103": [5.0, 2.62, 3.96], "O104": [6.21, 4.84, 7.63], "O108": [6.67, 9.37, 8.75], "Ag113": [6.96, 8.06, -0.25]}}, {"charge": "+1", "unpaired_electrons": 0, "carriers": "on or beside the defect", "lowest_of_the_charges_tried_at_fermi_levels": "unknown, as one charge has no reliable energy", "formation_energy_in_r2scan_ev": 0.72, "correction_included_in_hse06_ev": 0.42, "bonds_of_the_added_Ag": "O at 2.24, O at 2.33, O at 2.55, Al at 2.64 Å", "other_minima": [{"uncorrected_energy_over_this_in_hse06_ev": 0.12, "unpaired_electrons": 0}], "unpaired_electrons_tried_in_either_method": [0, 2], "starts": {"HSE06": 2, "r²SCAN": 23}, "largest_force_ev_per_angstrom": 0.01, "relaxed_positions_of_atoms_that_moved_over_0.15_angstrom": {"Al2": [7.21, 2.78, 0.93], "Al6": [10.48, 3.54, 7.02], "Al12": [6.75, 2.96, 4.07], "Al21": [6.29, 6.32, 8.73], "Al26": [3.07, 4.49, 8.05], "Al35": [8.29, 9.76, 8.41], "Al39": [9.4, 2.03, 5.19], "Al41": [5.61, 3.78, 10.04], "N50": [5.59, 3.69, 1.2], "N53": [6.72, 4.65, 4.75], "O65": [7.61, 2.01, 5.43], "O74": [5.74, 9.54, 1.11], "O76": [7.93, 0.85, 7.94], "O81": [7.03, 2.76, 9.78], "O94": [7.86, 2.93, 2.7], "O104": [6.34, 4.89, 7.61], "O108": [6.66, 9.39, 8.73], "Ag113": [6.94, 8.14, -0.15]}}, {"charge": "0", "unpaired_electrons": 1, "carriers": "on or beside the defect", "lowest_of_the_charges_tried_at_fermi_levels": "unknown, as one charge has no reliable energy", "formation_energy_in_r2scan_ev": 4.12, "bonds_of_the_added_Ag": "O at 2.29, Al at 2.67, Al at 2.92 Å", "atoms_with_most_spin": [{"atom": "Ag113", "spin": 0.38}], "other_minima": [{"uncorrected_energy_over_this_in_hse06_ev": 0.28, "unpaired_electrons": 1}], "unpaired_electrons_tried_in_either_method": [1], "starts": {"HSE06": 2, "r²SCAN": 20}, "largest_force_ev_per_angstrom": 0.035, "relaxed_positions_of_atoms_that_moved_over_0.15_angstrom": {"Al1": [5.01, 9.27, 8.4], "Al2": [7.2, 2.81, 0.91], "Al3": [4.49, 8.48, 1.89], "Al6": [10.53, 3.53, 7.01], "Al12": [6.77, 2.73, 4.07], "Al17": [7.4, 10.46, 1.74], "Al21": [6.36, 6.4, 8.76], "Al26": [3.11, 4.49, 8.04], "Al27": [8.13, 5.64, 4.85], "Al28": [8.03, 5.54, 10.51], "Al29": [6.73, 0.67, 6.78], "Al35": [8.26, 9.78, 8.33], "Al38": [3.74, 6.99, 9.89], "Al39": [9.35, 1.98, 5.28], "Al41": [5.63, 3.8, 10.0], "N50": [5.56, 3.71, 1.16], "N53": [6.77, 4.47, 4.78], "N58": [4.89, 7.39, 8.46], "O65": [7.59, 1.87, 5.49], "O66": [9.17, 9.35, 9.78], "O74": [5.65, 9.66, 1.27], "O76": [8.14, 0.9, 7.9], "O78": [8.2, 8.91, 2.55], "O79": [6.81, 9.91, 5.46], "O81": [7.06, 2.8, 9.75], "O89": [2.86, 5.44, 9.67], "O94": [7.86, 2.9, 2.66], "O95": [8.51, 4.17, 0.63], "O98": [6.63, 0.61, 3.26], "O104": [6.37, 4.94, 7.63], "O106": [9.88, 1.39, 9.91], "O108": [6.54, 9.85, 7.93], "O109": [7.44, 7.29, 4.68], "O111": [8.88, 6.86, 0.72], "Ag113": [6.83, 8.43, -0.26]}}, {"charge": "−1", "unpaired_electrons": 0, "carriers": "on or beside the defect", "lowest_of_the_charges_tried_at_fermi_levels": "unknown, as one charge has no reliable energy", "formation_energy_in_r2scan_ev": 7.19, "correction_included_in_hse06_ev": -0.1, "bonds_of_the_added_Ag": "O at 2.42, Al at 2.69, Al at 2.70, Al at 2.76, Al at 2.85 Å", "unpaired_electrons_tried_in_either_method": [0], "starts": {"HSE06": 1, "r²SCAN": 20}, "largest_force_ev_per_angstrom": 0.02, "relaxed_positions_of_atoms_that_moved_over_0.15_angstrom": {"Al2": [7.19, 2.86, 0.9], "Al3": [4.47, 8.5, 1.92], "Al6": [10.52, 3.53, 7.0], "Al12": [6.78, 2.67, 4.05], "Al15": [5.73, 10.13, 3.99], "Al17": [7.41, 10.51, 1.74], "Al21": [6.38, 6.47, 8.78], "Al26": [3.11, 4.52, 8.03], "Al27": [8.13, 5.62, 4.86], "Al28": [8.02, 5.59, 10.53], "Al29": [6.73, 0.64, 6.73], "Al33": [8.32, 7.17, 2.46], "Al38": [3.75, 7.0, 9.89], "Al39": [9.36, 1.98, 5.28], "Al41": [5.63, 3.84, 9.98], "N50": [5.56, 3.74, 1.16], "N53": [6.78, 4.43, 4.8], "N58": [4.86, 7.36, 8.44], "O65": [7.61, 1.87, 5.51], "O66": [9.31, 9.37, 9.71], "O70": [3.89, 9.21, 6.98], "O73": [2.92, 9.33, 1.75], "O74": [5.59, 9.77, 1.46], "O76": [8.05, 0.84, 7.98], "O78": [8.17, 8.94, 2.59], "O79": [6.84, 9.94, 5.33], "O81": [7.06, 2.83, 9.76], "O89": [2.85, 5.45, 9.69], "O94": [7.88, 2.94, 2.64], "O95": [8.51, 4.22, 0.62], "O98": [6.66, 0.73, 3.27], "O104": [6.37, 4.97, 7.65], "O106": [9.89, 1.42, 9.93], "O108": [6.47, 9.78, 7.69], "O109": [7.44, 7.27, 4.69], "O111": [8.88, 6.9, 0.73], "Ag113": [6.79, 8.62, -0.31]}}]}